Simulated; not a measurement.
{"formula": "AgBS2", "space_group": "P2_1", "property": "dielectric response", "method": {"name": "r²SCAN perturbation theory, at 0 K", "program": "dft", "known_error": "In our tests against measurements, in r²SCAN, electronic permittivities over 5, in transition metals' compounds, were typically 16% too high (12 crystals), and static ones under 20 in those compounds were 13% off (10, mostly measured at room temperature)."}, "notes": ["The indices and the reflectance, at normal incidence, hold well below the gap and above the vibrations, and the polarisability is by Clausius and Mossotti's relation. A single permittivity is a mean over directions, and the single index and the reflectance follow from the mean electronic permittivity. The principal indices are listed lowest first, and the birefringence is their spread.", "Tensors have x along a and y in the plane of a and b, and a Born tensor is that of the atom at its site's listed position, with a row for each direction of the field. An element's sites are numbered in the structure's order.", "The listed frequencies are harmonic, at Γ and transverse, with each degenerate set given once. Stability away from Γ wasn't calculated.", "The static permittivity is for a cell that keeps its shape, so it leaves out any part from a piezoelectric strain.", "The remaining notes are on the crystal's structure and ground state.", "r²SCAN puts Cu's and Ag's filled d levels too high, so such a compound's gap is typically 0.6 to 1.1 eV too narrow, and can close."], "caution": "Some of these results are doubtful; see the notes after them.", "structure": {"cell": {"a": 4.269, "b": 4.854, "c": 7.511, "beta": 100.23}, "sites": [["Ag", "2a", 0.1778, 0, 0.1153], ["B", "2a", 0.102, 0.1016, 0.6133], ["S", "2a", 0.1599, 0.2962, 0.407], ["S", "2a", 0.2931, 0.2141, 0.8305]], "relaxed_in": "r²SCAN", "starting_structure": "a calculated one from the Alexandria database"}, "values": {"static_permittivity": 8.28, "electronic_permittivity": 6.06, "ionic_permittivity": 2.22, "refractive_index": 2.46, "principal_refractive_indices": [2.274, 2.437, 2.659], "birefringence": 0.385, "reflectance_below_the_gap": 0.178, "electronic_polarisability_Å3_per_formula_unit": 11.5, "static_permittivity_tensor": [[6.93, 0, 0.54], [0, 8.64, 0], [0.54, 0, 9.28]], "electronic_permittivity_tensor": [[5.18, 0, -0.13], [0, 5.94, 0], [-0.13, 0, 7.06]], "born_charges_e": [{"site": "Ag", "mean": 0.99, "tensor": [[1.05, -0.12, 0], [-0.12, 0.93, 0.02], [-0.07, 0.1, 0.98]]}, {"site": "B", "mean": 1.73, "tensor": [[0.51, 0.86, 0.45], [1.41, 1.99, -0.21], [0.64, 0.45, 2.68]]}, {"site": "S1", "mean": -1.34, "tensor": [[-0.65, 0.27, -0.16], [0.64, -1.92, 0.76], [-0.04, 0.8, -1.45]]}, {"site": "S2", "mean": -1.37, "tensor": [[-0.91, -0.07, -0.29], [-0.31, -1.0, -0.45], [-0.53, -0.49, -2.21]]}], "infrared_active_frequencies_cm-1": [35, 56, 61, 75, 92, 121, 148, 188, 201, 245, 250, 306, 315, 370, 414, 460, 465, 699, 798, 860, 911], "permittivity_that_each_adds": [0.02, 0.17, 0.26, 0.48, 0.27, 0.22, 0.01, 0.07, 0.02, 0.03, 0.0, 0.02, 0.01, 0.0, 0.0, 0.02, 0.0, 0.26, 0.07, 0.26, 0.03], "other_optical_frequencies_cm-1": [], "highest_polar_longitudinal_frequency_cm-1": 919}, "ground_state": {"method": "r²SCAN", "program": "dft", "energy_above_hull_meV_per_atom": 72, "magnetic_order": "none"}, "notes_on_the_results": {"notes": ["The k-mesh may be coarse for the vibrations. It wasn't refined further, since a small error in their forces would change the static permittivity by under 4%.", "Of the 2.22 that the ions add to the mean permittivity, 0.48 comes from the vibration at 75 cm⁻¹ (kinetic energy 49% S and 44% Ag), 0.27 from that at 92 cm⁻¹ (49% S, 40% Ag and 12% B) and 0.26 from that at 699 cm⁻¹ (77% B and 23% S). The lowest vibration that adds 0.1 or more is at 56 cm⁻¹ (83% Ag and 14% S), and adds 0.17. The polar vibrations' mean frequency, weighted by what each adds and taken over inverse squares, is 92 cm⁻¹. That leaves out those under 56 cm⁻¹, which together add only 0.02.", "The lowest optical vibration's kinetic energy is 91% Ag, and the highest one's 83% B and 17% S.", "The remaining notes are on the crystal's structure and ground state.", "The crystal lies 72 meV per atom above another structure of this formula, one built by analogy with a form of NaBS₂, in space group R3c."]}, "run_times": {"this_property": ["r²SCAN DFPT Γ-point phonons, permittivity and Born charges with their ground state (8 atoms, 108 k-points, further k-points of its own for the field's response): 49 s on 16 vCPUs (Intel Xeon)."]}}